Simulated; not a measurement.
{"formula": "Cu2TcCl6", "space_group": "R-3", "property": "band gap", "method": {"name": "HSE06, without phonons or spin–orbit coupling", "program": "dft", "known_error": "In our one test on a magnet of a 4d or 5d metal HSE06's gap was about 2 eV wider than the measured one, and in 44 magnetic insulators of 3d metals it missed by 0.7 eV on average."}, "notes": ["Whether the gap is direct is judged in the zone of the magnetic cell, which is twice as large as the crystal's primitive cell and folds its bands.", "The remaining notes are on the crystal's structure and ground state.", "A non-collinear magnetic order, of which none was calculated, may be lower.", "r²SCAN+rVV10 can choose the wrong magnetic order, or give one to a crystal that really has none."], "caution": "The crystal's structure or ground state is in some doubt; see the notes after the results.", "structure": {"cell": {"a": 6.187, "c": 17.206}, "sites": [["Cu", "6c", 0, 0, 0.2551], ["Tc", "3a", 0, 0, 0], ["Cl", "18f", -0.0173, 0.3019, 0.9192]], "relaxed_in": "r²SCAN+rVV10", "starting_structure": "a calculated one, made by putting other elements into a structure from the Materials Project or the Crystallography Open Database and relaxing it with the learned potential PET-OMat"}, "values": {"band_gap_eV": 1.87, "gap_type": "indirect", "least_direct_gap_eV": 1.93}, "ground_state": {"method": "r²SCAN+rVV10", "program": "dft", "energy_above_hull_meV_per_atom": 0, "band_gap_eV": 0.84, "magnetic_order": "antiferromagnetic"}, "notes_on_the_results": {"notes": ["The remaining notes are on the crystal's structure and ground state.", "In its magnetic order, a distortion strains the crystal by up to 0.3% and shifts atoms by up to 0.02 Å, which is averaged out in the structure that is given."]}, "run_times": {"this_property": ["HSE06 single point with band energies (18 atoms, 18 k-points, bands at 8 k-points, spin-polarised): 47 s on 16 vCPUs (AMD EPYC 9R45)."]}}